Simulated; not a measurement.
{"series": "Ions by the loss of CO from M(SiH3)(CO), in the gas", "what_changes": "the central atom, M", "about": "These values are gathered from the members' own records, and the series may have further members that aren't given here. A pair of members is compared in the methods that have both. The methods disagree on it if two put it in opposite orders, each by more than any stated margin, and it's otherwise too close to tell if one is within that margin. Signs are counted likewise. A percentage is null where the mean size is within the margin. Agreement between methods doesn't show that they're right.", "quantities": [{"quantity": "the threshold at 0 K of dissociative ionisation, in eV", "methods_and_checks": ["A threshold is the least energy that an electron has to bring for the parts at rest, with no barrier or resonance calculated, and a negative one means that the step gives out energy. Single points in PySCF, in a triple-zeta basis with diffuse functions (quadruple zeta for CCSD(T)), on ωB97X-D3(BJ) structures, with a shared spin–orbit shift and, unless the value is vertical, zero-point energy. A member may never have been made. Each ion has the lowest form that any start reached. Other isomers weren't searched for, and may lie lower. The check that follows covers only the members that are marked as within it. On 16 measured thresholds of dissociative ionisation (of halomethanes, three hydrides and three carbonyls), ωB97M-V is off by a mean of 0.25 eV (2.1%), which passes the limit of 3% that was set beforehand, as do its trends."], "members": [{"member": "e⁻ + Co(SiH3)(CO) → Co(SiH3)⁺ + CO + 2 e⁻", "note": "CCSD(T) is unsure, since its triples move it by 0.63 eV for this value.", "ωB97M-V": 8.84, "PBE0-D3(BJ)": 8.99, "r²SCAN-D4": 9.46, "B2GP-PLYP-D3(BJ)": 9.28, "CCSD(T)": 9.03}, {"member": "e⁻ + Rh(SiH3)(CO) → Rh(SiH3)⁺ (rearranged) + CO + 2 e⁻", "note": "Rh(SiH3)⁺ has 1 new Rh–H contact at a bonding distance (1.59 Å). So this value isn't comparable with an intact ion's. ωB97M-V is 0.39 eV from CCSD(T) for this value, so the main value is unsure.", "ωB97M-V": 9.12, "PBE0-D3(BJ)": 9.58, "r²SCAN-D4": 9.85, "B2GP-PLYP-D3(BJ)": 9.79, "CCSD(T)": 9.51}, {"member": "e⁻ + Ir(SiH3)(CO) → Ir(SiH3)⁺ (rearranged) + CO + 2 e⁻", "note": "Ir(SiH3)⁺ has 1 stretched or broken Si–H bond (2.39 Å) and 1 new Ir–H contact at a bonding distance (1.55 Å). So this value isn't comparable with an intact ion's. ωB97M-V is 0.35 eV from CCSD(T) for this value, so the main value is unsure.", "ωB97M-V": 9.25, "PBE0-D3(BJ)": 9.76, "r²SCAN-D4": 9.95, "B2GP-PLYP-D3(BJ)": 9.83, "CCSD(T)": 9.6}], "agreement": {"margin": 0.05, "all methods": {"on_each_member's_sign": {"agree": 3, "disagree": 0}, "on_each_pair's_order": {"agree": 2, "disagree": 0, "too_close_to_tell": 1}}, "PBE0-D3(BJ) against ωB97M-V": {"on_each_member's_sign": {"agree": 3, "disagree": 0}, "on_each_pair's_order": {"agree": 3, "disagree": 0}, "mean_difference": 0.373, "mean_absolute_difference_as_percent_of_the_mean_size": 4.1, "mean_absolute_difference_in_changes_between_members_as_percent_of_their_mean_size": 87.8}, "r²SCAN-D4 against ωB97M-V": {"on_each_member's_sign": {"agree": 3, "disagree": 0}, "on_each_pair's_order": {"agree": 3, "disagree": 0}, "mean_difference": 0.683, "mean_absolute_difference_as_percent_of_the_mean_size": 7.5, "mean_absolute_difference_in_changes_between_members_as_percent_of_their_mean_size": 26.8}, "B2GP-PLYP-D3(BJ) against ωB97M-V": {"on_each_member's_sign": {"agree": 3, "disagree": 0}, "on_each_pair's_order": {"agree": 2, "disagree": 0, "too_close_to_tell": 1}, "mean_difference": 0.563, "mean_absolute_difference_as_percent_of_the_mean_size": 6.2, "mean_absolute_difference_in_changes_between_members_as_percent_of_their_mean_size": 56.1}, "CCSD(T) against ωB97M-V": {"on_each_member's_sign": {"agree": 3, "disagree": 0}, "on_each_pair's_order": {"agree": 3, "disagree": 0}, "mean_difference": 0.31, "mean_absolute_difference_as_percent_of_the_mean_size": 3.4, "mean_absolute_difference_in_changes_between_members_as_percent_of_their_mean_size": 48.8}}}, {"quantity": "the threshold at 0 K of dissociative attachment, with the electron on what remains, in eV", "methods_and_checks": ["A threshold is the least energy that an electron has to bring for the parts at rest, with no barrier or resonance calculated, and a negative one means that the step gives out energy. Single points in PySCF, in a triple-zeta basis with diffuse functions (quadruple zeta for CCSD(T)), on ωB97X-D3(BJ) structures, with a shared spin–orbit shift and, unless the value is vertical, zero-point energy. A member may never have been made. Each ion has the lowest form that any start reached. Other isomers weren't searched for, and may lie lower. Thresholds of attachment aren't checked against measurements."], "members": [{"member": "e⁻ + Co(SiH3)(CO) → Co(SiH3)⁻ + CO", "note": "The methods disagree on the spin of Co(SiH3)⁻: the doublet is lower in B2GP-PLYP-D3(BJ), by up to 0.55 eV. The relaxed Co(SiH3)⁻ is taken as the quartet in every method. In B2GP-PLYP-D3(BJ), Co(SiH3)⁻ slid away from the electronic state that it started in.", "ωB97M-V": 0.39, "PBE0-D3(BJ)": 0.56, "r²SCAN-D4": 0.76, "B2GP-PLYP-D3(BJ)": 1.33, "CCSD(T)": 0.6}, {"member": "e⁻ + Rh(SiH3)(CO) → Rh(SiH3)⁻ + CO", "note": "In the reference determinant of B2GP-PLYP-D3(BJ), Rh(SiH3)⁻ is a mixture of spins (⟨S²⟩ is 1.18, against 0.75 for a pure doublet), which makes B2GP-PLYP-D3(BJ) less sure.", "ωB97M-V": 0.53, "PBE0-D3(BJ)": 0.86, "r²SCAN-D4": 1.07, "B2GP-PLYP-D3(BJ)": 1.26, "CCSD(T)": 0.69}, {"member": "e⁻ + Ir(SiH3)(CO) → Ir(SiH3)⁻ + CO", "ωB97M-V": 0.39, "PBE0-D3(BJ)": 0.81, "r²SCAN-D4": 0.94, "B2GP-PLYP-D3(BJ)": 0.87, "CCSD(T)": 0.47}], "agreement": {"margin": 0.05, "all methods": {"on_each_member's_sign": {"agree": 3, "disagree": 0}, "on_each_pair's_order": {"agree": 0, "disagree": 2, "too_close_to_tell": 1}}, "PBE0-D3(BJ) against ωB97M-V": {"on_each_member's_sign": {"agree": 3, "disagree": 0}, "on_each_pair's_order": {"agree": 1, "disagree": 0, "too_close_to_tell": 2}, "mean_difference": 0.307, "mean_absolute_difference_as_percent_of_the_mean_size": 70.2, "mean_absolute_difference_in_changes_between_members_as_percent_of_their_mean_size": 178.6}, "r²SCAN-D4 against ωB97M-V": {"on_each_member's_sign": {"agree": 3, "disagree": 0}, "on_each_pair's_order": {"agree": 2, "disagree": 0, "too_close_to_tell": 1}, "mean_difference": 0.487, "mean_absolute_difference_as_percent_of_the_mean_size": 111.5, "mean_absolute_difference_in_changes_between_members_as_percent_of_their_mean_size": 128.6}, "B2GP-PLYP-D3(BJ) against ωB97M-V": {"on_each_member's_sign": {"agree": 3, "disagree": 0}, "on_each_pair's_order": {"agree": 1, "disagree": 1, "too_close_to_tell": 1}, "mean_difference": 0.717, "mean_absolute_difference_as_percent_of_the_mean_size": 164.1, "mean_absolute_difference_in_changes_between_members_as_percent_of_their_mean_size": 328.6}, "CCSD(T) against ωB97M-V": {"on_each_member's_sign": {"agree": 3, "disagree": 0}, "on_each_pair's_order": {"agree": 2, "disagree": 0, "too_close_to_tell": 1}, "mean_difference": 0.15, "mean_absolute_difference_as_percent_of_the_mean_size": 34.4, "mean_absolute_difference_in_changes_between_members_as_percent_of_their_mean_size": 92.9}}}]}